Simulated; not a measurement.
{"formula": "CeRh3", "space_group": "Pm-3m", "property": "relaxed structure and ground state", "method": {"name": "vdW-DF2", "program": "VASP 6.6.1", "in_general": "The crystal is relaxed with density functional theory in VASP, a plane-wave PAW code, using vdW-DF2, a nonlocal van der Waals functional, with spin. DFT starts from a learned potential's guess (PET-MAD or PET-OMat) where that lies near the starting structure, and from the starting structure too where the guess goes far. A few collinear magnetic orders are tried wherever a moment survives, and the relaxation keeps the starting symmetry unless such an order lowers it. All this is at 0 K, for perfectly ordered crystals, without zero-point energy, spin–orbit coupling or a Hubbard U. VASP gives the energies, forces and stresses, and our own optimiser moves the atoms and the cell, with the stress corrected for the finite cutoff."}, "notes": ["Ce's 4f electrons are in the valence. Functionals often place such levels poorly, and we haven't tested vdW-DF2 on them."], "values": {"volume_Å3_per_atom": 18.58, "density_g_per_cm3": 10.03, "formation_energy_eV_per_atom": -0.693, "band_gap_eV": 0.0, "magnetic_order": "none"}, "structure": {"cell": {"a": 4.204}, "sites": [["Ce", "1a", 0, 0, 0], ["Rh", "3c", 0, 0.5, 0.5]], "relaxed_in": "vdW-DF2", "starting_structure": "a measured one from the Crystallography Open Database", "before_relaxation": {"space_group": "Pm-3m", "cell": {"a": 4.023}, "sites": [["Ce", "1a", 0, 0, 0], ["Rh", "3c", 0, 0.5, 0.5]]}}, "measured": ["Measured at an unlisted temperature: a = 4.023 Å (Harris et al., Journal of the Less-Common Metals 29, 299, 1972; COD 1524497). The relaxed volume is 14.1% larger."], "notes_on_the_results": {"notes": ["Relaxed CeRh₃: space group Pm-3m, 4 atoms in the primitive cell, 18.58 Å³ per atom, 10.03 g/cm³", "Neighbours: Ce has 12 Rh at 2.97 Å [cuboctahedron]. Rh has 4 Ce at 2.97 Å and 8 Rh at 2.97 Å [cuboctahedron].", "Formation energy: −0.693 eV per atom, from fcc Ce (space group Fm-3m) and fcc Rh (space group Fm-3m).", "Magnetism: no moments. No lower state came from starting with parallel or opposed spins.", "Band gap (vdW-DF2): none, so it is a metal. The density of states at the Fermi level, averaged over about 0.1 eV, is 1.09 per eV per atom."]}, "run_times": {"this_calculation": ["VASP, vdW-DF2 single point, 8 runs (light settings): from 34 s (4 atoms, 5×5×5 k-mesh, spin-polarised) to 29 min (8 atoms, 216 k-points, spin-polarised) on 16 vCPUs, summing to 54 min.", "The learned potential PET-OMat, finite-difference Hessian to precondition DFT's relaxation, 2 runs (4 atoms): 9 to 10 s each on 4 vCPUs (AMD EPYC).", "VASP, vdW-DF2 relaxation, 2 runs (4 atoms, 3 steps): 94 s (7×7×7 k-mesh) and 5.2 min (1,458 k-points) on 16 vCPUs (AMD EPYC).", "VASP, vdW-DF2 single point with band energies (4 atoms, 686 k-points, bands at 78 k-points): 2.9 min on 16 vCPUs (Intel Xeon).", "Together these used 17 vCPU-hours."]}}